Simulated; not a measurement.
{"subject": "A step of wet etching: the Si–Si bond of SiF₃–SiH₂CH₃, attacked in water by HF, with 3 further water molecules", "context": "The cluster is a free molecule that stands for one site of carbon-doped silicon, with no lattice to hold it. The etchant is met in dilute HF. Clusters and etchants are crossed systematically, so this needn't be a workable etch, and one step's rate isn't a film's etch rate.", "cluster_smiles": "C[SiH2:2][Si:1](F)(F)F", "etchant_smiles": "[FH:3]", "numbered_atoms": "1 is the centre, 2 leaves it, and 3 or an atom like it attacks. Protons on N, O, S and halogens are free to move, so the names are of the starting forms.", "total_charge": 0, "method": {"search": "A learned potential (OrbMol-v2), with a correction for the solvent that we fitted to DFT, searched at random for the complexes, intermediates and saddles, with protons passing directly or by way of the other molecules. It kept only paths on which the named etchant breaks the named bond, though a water may bind the centre too, and which leave the cluster's other bonds whole. So an attack by another of the molecules, on another bond or on a capping group may be faster. Most of that search ran on a quicker network that we taught to copy the potential, which then refined the lowest. All structures are closed shells, so no path by way of radicals, or of the solid's own electrons and holes, was searched.", "structures_and_vibrations": "B3LYP-D4 in PySCF, in a C-PCM continuum of water with SMD's radii (but at least 2 Å for metals), then converged the lowest candidates, followed each saddle downhill to both its ends by relaxations in short steps, and gave the vibrations, by differences of its forces. Its basis is def2-SVP on H to F, and def2-TZVP on heavier atoms without the main groups' f functions, with diffuse functions on N, chalcogens and halogens. Every structure, vibration and energy here is from DFT or beyond. ", "energies": "Final energies are single points by PySCF, in the def2-TZVPD basis with density fitting, in SMD's continuum of water at 25 °C, with SMD18's radii for Br and I and at least 2 Å for each metal. Elements past Kr have def2's scalar-relativistic core potentials, and there is no other relativity, no spin–orbit coupling and no counterpoise correction. The second continuum is C-PCM, with 1.2 times the van der Waals radii (1.32 Å for H, and at least 2.4 Å for metals) and no surface tensions. The values in a vacuum are on the same structures. There most ions with two or more negative charges don't bind their last electrons, which only the basis holds in. CCSD(T) is a composite estimate of its basis limit in a vacuum, with ωB97M-V's solvation energy added: Hartree–Fock in quadruple zeta, MP2's correlation extrapolated from triple and quadruple zeta (both by PySCF), and Psi4's DLPNO-CCSD(T) less its local MP2 in triple zeta, with its normal cut-offs, but for a tight one on pairs and looser ones on triples. The bases are jun-cc-pV(n+d)Z for H, B to F and Al to Cl, cc-pwCVnZ for the d block, and aug-cc-pwCVnZ less its highest diffuse shell for the heavier p block, with core potentials from Cu on. The d block's outer cores and the heavier p block's d shells are correlated, and other cores are frozen. On 14 small reactions of ours, the local approximation was 0.014 eV (0.6% of their mean size) from canonical CCSD(T) on average, and at most 0.04 eV (3%), and bound every complex a little too weakly.", "charges_and_bond_orders": "Charges, Wiberg's bond orders (both in intrinsic atomic orbitals) and frontier levels are ωB97M-V's in SMD. Atoms are numbered by their lines in that point's own structure, and angles are in degrees.", "free_energies": "A free energy adds to each method's energy the zero-point and thermal terms of a rigid rotor and harmonic oscillator, with Grimme's free-rotor entropy for soft modes, at 1 mol/L. Each state is the lowest arrangement that was found for it, with no symmetry number or entropy of conformers, so values are for one bond. Changes of conformer and of hydrogen bonds, the moves of protons away from an intermediate's centre or within the reactants' and products' complexes, and a metal's uptake of water are all taken to be fast.", "barriers_and_rates": "The barrier is the largest rise in free energy along the path, from the separate reactants, their complex, or any intermediate that is reached before that rise's top. B3LYP-D4, with estimated thermal terms, judges which minima off the path are so reached. But where such a minimum seemed deep enough to raise the barrier, and its way in lay within about 30 kJ/mol of that top, ωB97M-V at 25 °C settles it for all methods. Every method's barrier is along the path that is lowest by ωB97M-V, which needn't be its own lowest. Rates are Eyring's, with no tunnelling or recrossing. The continuum is that of pure water at 25 °C at every temperature, which is a rough stand-in for a hot or concentrated bath, and its own entropy is counted in the energy. Bringing molecules together costs a gas's entropy here, so a barrier from the separate reactants probably grows too fast with temperature, by roughly 15 kJ/mol in 100 K, and these rates give no reliable activation energy."}, "known_errors": "These calculations missed their check against measurements, in every method. On 31 measured rates of molecules in water, ωB97M-V's barriers are 13 kJ/mol (17%) off on average, which is over a hundredfold in rate. It orders 49 of 53 clearly different pairs of molecules' rates rightly, but its differences are about as far off as the measured ones are large. Against 19 etch rates of Si, Ge and their compounds, each taken as one site's barrier, it's 27 kJ/mol (30%) off, and orders only 16 of 21 clear pairs rightly, so it doesn't predict selectivities. Its 22 activation energies are 30 kJ/mol (51%) too low on average. No molecule tested an oxidation, fluoride's attack on Si, or any bond of Si or Ge but Si–O, and nothing tested HfO₂, ZrO₂, a low-k film or any III–V compound but AlN. For Si–Si and Si–H bonds, ωB97M-V's barriers are 4 kJ/mol (5%) off on average against five etch rates of silicon, in baths with no oxidant. In our own tests, three new searches in place of the one, with an earlier and less thorough way of following them up, moved 102 barriers by 4 kJ/mol (6%) on average, 13 of them by over 10, and by at most 26. Converging and vibrating the structures again in a triple-zeta basis on every atom moved 21 smaller cases' barriers by 1.2 kJ/mol (1.4%) on average, and by at most 4. The forces leave out the grid's response. Adding it, on a finer grid, moved 34 structures' free energies by 0.3 kJ/mol on average (0.4% of a typical barrier), and by at most 3.", "separate_reactants": {"about": "The zero of every level is the cluster alone at 1 mol/L, and the etchant together with its waters at 1 mol/L, each in the continuum.", "cluster": {"centre": "Si3", "centre's_charge": 1.68, "centre's_neighbours": [{"atoms": "Si3–Si2", "group": "SiH₂(C), which leaves", "length_ang": 2.337, "bond_order": 0.92, "charge": 0.59}, {"atoms": "Si3–F4", "group": "F", "length_ang": 1.607, "bond_order": 0.65, "charge": -0.58, "hydrogen_bonds_accepted": 0, "angle_from_the_leaving_atom": 114}, {"atoms": "Si3–F5", "group": "F", "length_ang": 1.607, "bond_order": 0.64, "charge": -0.58, "hydrogen_bonds_accepted": 0, "angle_from_the_leaving_atom": 114}, {"atoms": "Si3–F6", "group": "F", "length_ang": 1.607, "bond_order": 0.64, "charge": -0.58, "hydrogen_bonds_accepted": 0, "angle_from_the_leaving_atom": 114}], "highest_filled_eV": -10.921, "lowest_empty_eV": 0.886}, "etchant_with_its_waters": {"molecules": "HF + 3 H₂O", "highest_filled_eV": -11.694}}, "mechanism": "associative: the centre takes a new group, and the bond breaks afterwards", "lowest_path_found": [{"point": "the reactants' complex", "molecules": "Si₂CH₅F₃ + HF + 3 H₂O", "free_energy_at_25_C_kJ_per_mol": {"ωB97M-V": 25.1, "PBE0-D3(BJ)": 32.5, "r²SCAN-D4": 26.4, "LC-ωPBE-D3(BJ)": 29.0, "CCSD(T)": 29.2, "ωB97M-V in C-PCM": 28.0}, "energy_without_thermal_terms_by_ωB97M-V_kJ_per_mol": -24.6, "centre": "Si3", "centre's_charge": 1.64, "centre's_neighbours": [{"atoms": "Si3–Si2", "group": "SiH₂(C), which leaves", "length_ang": 2.333, "bond_order": 0.92, "charge": 0.59}, {"atoms": "Si3–F4", "group": "F", "length_ang": 1.615, "bond_order": 0.63, "charge": -0.59, "hydrogen_bonds_accepted": 0, "angle_from_the_leaving_atom": 113}, {"atoms": "Si3–F5", "group": "F", "length_ang": 1.607, "bond_order": 0.64, "charge": -0.58, "hydrogen_bonds_accepted": 0, "angle_from_the_leaving_atom": 121}, {"atoms": "Si3–F6", "group": "F", "length_ang": 1.616, "bond_order": 0.62, "charge": -0.59, "hydrogen_bonds_accepted": 0, "angle_from_the_leaving_atom": 112}]}, {"point": "saddle 1", "what": "Between the two ends of its descents, Si3–F7 forms and H16 moves from F7 to O9.", "unstable_mode_per_cm": "139i", "that_mode_mostly_changes": ["Si3–F7", "F7–H16", "O9–H16"], "free_energy_at_25_C_kJ_per_mol": {"ωB97M-V": 25.7, "PBE0-D3(BJ)": 29.2, "r²SCAN-D4": 22.7, "LC-ωPBE-D3(BJ)": 27.8, "CCSD(T)": 34.0, "ωB97M-V in C-PCM": 34.8}, "energy_without_thermal_terms_by_ωB97M-V_kJ_per_mol": -18.8, "centre": "Si3", "centre's_charge": 1.64, "centre's_neighbours": [{"atoms": "Si3–Si2", "group": "SiH₂(C), which leaves", "length_ang": 2.333, "bond_order": 0.92, "charge": 0.6}, {"atoms": "Si3–F4", "group": "F", "length_ang": 1.619, "bond_order": 0.62, "charge": -0.57, "hydrogen_bonds_accepted": 1, "angle_from_the_leaving_atom": 119}, {"atoms": "Si3–F5", "group": "F", "length_ang": 1.61, "bond_order": 0.64, "charge": -0.58, "hydrogen_bonds_accepted": 0, "angle_from_the_leaving_atom": 121}, {"atoms": "Si3–F6", "group": "F", "length_ang": 1.633, "bond_order": 0.6, "charge": -0.6, "hydrogen_bonds_accepted": 0, "angle_from_the_leaving_atom": 106}, {"atoms": "Si3–F7", "group": "F", "length_ang": 2.412, "bond_order": 0.14, "charge": -0.61, "hydrogen_bonds_accepted": 1, "angle_from_the_leaving_atom": 76}], "other_changing_bonds": [{"atoms": "F7–H16", "length_ang": 1.164, "bond_order": 0.39}, {"atoms": "O9–H16", "length_ang": 1.185, "bond_order": 0.44}]}, {"point": "intermediate 1", "what": "an adduct", "molecules": "Si₂CH₅F₄⁻ + H₃O⁺ + 2 H₂O", "free_energy_at_25_C_kJ_per_mol": {"ωB97M-V": 14.0, "PBE0-D3(BJ)": 18.6, "r²SCAN-D4": 9.9, "LC-ωPBE-D3(BJ)": 18.0, "CCSD(T)": 22.6, "ωB97M-V in C-PCM": 28.8}, "energy_without_thermal_terms_by_ωB97M-V_kJ_per_mol": -46.6, "centre": "Si3", "centre's_charge": 1.65, "centre's_neighbours": [{"atoms": "Si3–Si2", "group": "SiH₂(C), which leaves", "length_ang": 2.343, "bond_order": 0.9, "charge": 0.54}, {"atoms": "Si3–F4", "group": "F", "length_ang": 1.654, "bond_order": 0.58, "charge": -0.59, "hydrogen_bonds_accepted": 1, "angle_from_the_leaving_atom": 124}, {"atoms": "Si3–F5", "group": "F", "length_ang": 1.654, "bond_order": 0.58, "charge": -0.59, "hydrogen_bonds_accepted": 1, "angle_from_the_leaving_atom": 124}, {"atoms": "Si3–F6", "group": "F", "length_ang": 1.697, "bond_order": 0.51, "charge": -0.65, "hydrogen_bonds_accepted": 0, "angle_from_the_leaving_atom": 95}, {"atoms": "Si3–F7", "group": "F", "length_ang": 1.777, "bond_order": 0.44, "charge": -0.61, "hydrogen_bonds_accepted": 1, "angle_from_the_leaving_atom": 88}]}, {"point": "saddle 2", "what": "Between the two ends of its descents, Si3–Si2 breaks, H21 moves from O9 to O10 and H22 moves from O10 to Si2.", "unstable_mode_per_cm": "1370i", "that_mode_mostly_changes": ["O10–H22", "Si2–H22"], "free_energy_at_25_C_kJ_per_mol": {"ωB97M-V": 127.7, "PBE0-D3(BJ)": 122.9, "r²SCAN-D4": 102.7, "LC-ωPBE-D3(BJ)": 129.4, "CCSD(T)": 140.1, "ωB97M-V in C-PCM": 133.6}, "energy_without_thermal_terms_by_ωB97M-V_kJ_per_mol": 80.7, "centre": "Si3", "centre's_charge": 1.83, "centre's_neighbours": [{"atoms": "Si3–Si2", "group": "SiH₂(C), which leaves", "length_ang": 2.532, "bond_order": 0.46, "charge": 0.69}, {"atoms": "Si3–F4", "group": "F", "length_ang": 1.667, "bond_order": 0.54, "charge": -0.62, "hydrogen_bonds_accepted": 0, "angle_from_the_leaving_atom": 87}, {"atoms": "Si3–F5", "group": "F", "length_ang": 1.626, "bond_order": 0.61, "charge": -0.59, "hydrogen_bonds_accepted": 0, "angle_from_the_leaving_atom": 112}, {"atoms": "Si3–F6", "group": "F", "length_ang": 1.62, "bond_order": 0.61, "charge": -0.59, "hydrogen_bonds_accepted": 0, "angle_from_the_leaving_atom": 137}, {"atoms": "Si3–F7", "group": "F", "length_ang": 1.687, "bond_order": 0.5, "charge": -0.6, "hydrogen_bonds_accepted": 1, "angle_from_the_leaving_atom": 82}], "other_changing_bonds": [{"atoms": "Si2–H22", "length_ang": 1.814, "bond_order": 0.4}, {"atoms": "O9–H21", "length_ang": 1.547, "bond_order": 0.18}, {"atoms": "O10–H21", "length_ang": 1.027, "bond_order": 0.66}, {"atoms": "O10–H22", "length_ang": 1.336, "bond_order": 0.28}]}, {"point": "the products' complex", "molecules": "SiH₂OF₄ + SiCH₆ + 2 H₂O", "free_energy_at_25_C_kJ_per_mol": {"ωB97M-V": -106.8, "PBE0-D3(BJ)": -85.0, "r²SCAN-D4": -106.0, "LC-ωPBE-D3(BJ)": -96.7, "CCSD(T)": -102.1, "ωB97M-V in C-PCM": -96.2}, "energy_without_thermal_terms_by_ωB97M-V_kJ_per_mol": -155.6, "centre": "Si3", "centre's_charge": 2.08, "centre's_neighbours": [{"atoms": "Si3–Si2", "group": "SiH₃(C), which leaves", "length_ang": 4.261, "bond_order": 0, "charge": 0.81}, {"atoms": "Si3–F4", "group": "F", "length_ang": 1.669, "bond_order": 0.54, "charge": -0.64, "hydrogen_bonds_accepted": 0}, {"atoms": "Si3–F5", "group": "F", "length_ang": 1.626, "bond_order": 0.61, "charge": -0.59, "hydrogen_bonds_accepted": 0}, {"atoms": "Si3–F6", "group": "F", "length_ang": 1.669, "bond_order": 0.54, "charge": -0.64, "hydrogen_bonds_accepted": 0}, {"atoms": "Si3–F7", "group": "F", "length_ang": 1.626, "bond_order": 0.61, "charge": -0.59, "hydrogen_bonds_accepted": 0}, {"atoms": "Si3–O10", "group": "OH₂", "length_ang": 1.713, "bond_order": 0.57, "charge": -0.73, "hydrogen_bonds_accepted": 0}], "imaginary_modes_counted_as_real_per_cm": ["80i"]}], "barrier": {"at_25_C_kJ_per_mol": {"ωB97M-V": 127.7, "PBE0-D3(BJ)": 122.9, "r²SCAN-D4": 102.7, "LC-ωPBE-D3(BJ)": 129.4, "CCSD(T)": 140.1, "ωB97M-V in C-PCM": 133.6}, "range_over_the_methods_kJ_per_mol": 37.4, "that_range_as_percent_of_ωB97M-V's_barrier": 29, "by_ωB97M-V_it_runs": "from the separate reactants to saddle 2", "its_parts_by_ωB97M-V_kJ_per_mol": {"energy_in_a_vacuum": 93.8, "the_continuum": -13.1, "zero_point_energy": -3.4, "thermal_enthalpy": 0.6, "minus_T_times_entropy": 49.8}, "the_same_rise_by_the_structures'_B3LYP-D4_kJ_per_mol": 139.4}, "rates": [{"celsius": 25, "barrier_by_ωB97M-V_kJ_per_mol": 127.7, "log10_of_the_rate_per_second_with_1_mol_per_L_of_etchant": {"ωB97M-V": -9.6, "PBE0-D3(BJ)": -8.7, "r²SCAN-D4": -5.2, "LC-ωPBE-D3(BJ)": -9.9, "CCSD(T)": -11.7, "ωB97M-V in C-PCM": -10.6}, "log10_of_the_dilute_rate_constant_from_the_separate_reactants_by_ωB97M-V_L_per_mol_s": -9.6}, {"celsius": 80, "barrier_by_ωB97M-V_kJ_per_mol": 137.4, "log10_of_the_rate_per_second_with_1_mol_per_L_of_etchant": {"ωB97M-V": -7.5, "PBE0-D3(BJ)": -6.7, "r²SCAN-D4": -3.8, "LC-ωPBE-D3(BJ)": -7.7, "CCSD(T)": -9.3, "ωB97M-V in C-PCM": -8.3}}], "net_reaction": {"about": "That bond's reaction with the neutral reagent, between separate molecules in the continuum with no explicit water, each at 1 mol/L but for water, which is pure. Against eight measured equilibria, ωB97M-V's net reactions are 28 kJ/mol (109%) too favourable for the four in which HF replaces a borate's OH, and 6 (47%) off on average for the rest. Against the NBS tables (Wagman et al., J. Phys. Chem. Ref. Data 11, Suppl. 2, 1982), ωB97M-V in SMD hydrates a lone HF 14 kJ/mol (43%) too weakly, and a water 4 kJ/mol (16%) too strongly, which by itself makes the side with HF too high.", "smiles": "C[SiH2][Si](F)(F)F + F >> C[SiH3] + F[Si](F)(F)F", "free_energy_at_25_C_kJ_per_mol": {"ωB97M-V": -129.9, "PBE0-D3(BJ)": -111.7, "r²SCAN-D4": -131.9, "LC-ωPBE-D3(BJ)": -114.3, "CCSD(T)": -133.0, "ωB97M-V in C-PCM": -132.8}, "energy_without_thermal_terms_by_ωB97M-V_kJ_per_mol": -122.5}, "other_saddles_or_held_points": {"about": "These are the structures' own B3LYP-D4 energies, with no thermal terms, above the reactants' complex. None is on the paths above.", "list": [{"between": ["the reactants' complex", "an adduct"], "is_a_saddle": true, "energy_kJ_per_mol": 38.4, "changing_bonds_ang": ["Si–F 2.20", "Si–O 1.93", "F–H 1.09", "O–H 1.27"]}, {"between": ["the products' complex", "an adduct"], "is_a_saddle": true, "energy_kJ_per_mol": 129.8, "changing_bonds_ang": ["Si–Si 2.84", "Si–H 1.96", "O–H 1.19"]}]}, "starts_in_the_search": 7705, "series": ["SiF₃ bound to a substituted Si, in which what changes is the group that leaves", "SiF₃–SiH₂CH₃ with each etchant"], "structures_ang": {"the separate cluster": ["C 1.265 -0.361 1.162", "Si 0.068 0.834 0.375", "Si -1.161 -0.265 -1.282", "F -2.265 0.652 -2.006", "F -0.260 -0.838 -2.483", "F -1.983 -1.541 -0.752", "H 1.856 0.158 1.933", "H 0.724 -1.195 1.637", "H 1.955 -0.772 0.408", "H -0.937 1.368 1.327", "H 0.738 1.961 -0.320"], "the reactants' complex": ["C 2.373 0.098 -1.772", "Si 0.560 -0.290 -1.530", "Si -0.568 1.627 -0.827", "F -1.600 2.191 -1.934", "F -1.427 1.623 0.531", "F 0.425 2.890 -0.648", "F -2.475 -0.499 -1.120", "O -2.605 -1.555 1.057", "O 1.187 0.821 1.442", "O -0.351 -1.226 2.442", "H 2.500 0.910 -2.506", "H 2.898 -0.794 -2.152", "H 2.849 0.405 -0.829", "H -0.058 -0.686 -2.820", "H 0.340 -1.361 -0.532", "H -2.525 -0.956 -0.215", "H -1.757 -1.428 1.576", "H -2.724 -2.514 0.976", "H 2.136 0.630 1.381", "H 1.133 1.614 1.999", "H 0.214 -0.487 2.108", "H -0.525 -1.013 3.371"], "saddle 1": ["C 0.496 -1.637 -0.282", "Si -0.877 -1.438 -1.534", "Si -0.925 0.739 -2.371", "F 0.131 1.830 -1.809", "F -2.326 1.492 -2.617", "F -0.394 0.648 -3.913", "F -1.706 0.977 -0.102", "O -0.217 -0.640 3.302", "O -0.202 1.445 1.640", "O 2.111 1.656 0.335", "H 1.466 -1.372 -0.731", "H 0.544 -2.685 0.053", "H 0.328 -0.994 0.592", "H -0.643 -2.324 -2.707", "H -2.218 -1.752 -0.985", "H -0.964 1.202 0.765", "H 0.212 -0.468 4.156", "H 0.280 -1.382 2.921", "H 0.705 1.506 1.221", "H -0.179 0.670 2.273", "H 2.632 0.838 0.360", "H 1.747 1.688 -0.567"], "intermediate 1": ["C -0.867 4.057 0.580", "Si 0.051 2.718 -0.354", "Si -0.405 0.539 0.377", "F 0.485 -0.275 1.509", "F -1.538 -0.458 -0.300", "F -1.515 1.011 1.570", "F 0.742 -0.042 -0.849", "O -1.328 -3.154 -1.168", "O 1.154 -2.584 -1.054", "O 1.718 -2.834 1.420", "H -0.611 5.056 0.190", "H -1.956 3.917 0.486", "H -0.611 4.027 1.650", "H -0.278 2.781 -1.807", "H 1.523 2.931 -0.248", "H 1.083 -1.585 -1.089", "H -1.666 -2.264 -0.952", "H -1.670 -3.354 -2.055", "H 0.178 -2.907 -1.149", "H 1.438 -2.777 -0.080", "H 1.407 -1.951 1.696", "H 2.667 -2.851 1.628"], "saddle 2": ["C -2.127 -0.490 -0.709", "Si -1.147 -1.632 0.378", "Si 1.384 -1.532 0.334", "F 1.347 -2.240 1.844", "F 2.046 -2.855 -0.341", "F 2.538 -0.460 0.713", "F 1.105 -0.854 -1.185", "O 0.642 1.734 -2.106", "O 0.544 2.760 0.397", "O -0.106 0.700 1.794", "H -2.247 0.492 -0.227", "H -3.127 -0.917 -0.886", "H -1.624 -0.353 -1.677", "H -1.751 -1.920 1.696", "H -0.803 -2.921 -0.285", "H 0.836 0.804 -1.881", "H 0.485 0.646 2.566", "H 1.406 2.030 -2.626", "H 0.579 2.461 -0.550", "H -0.152 3.435 0.431", "H 0.165 1.528 1.251", "H 0.008 -0.415 1.068"], "the products' complex": ["C 0.573 1.084 -1.873", "Si -1.259 0.801 -2.114", "Si 0.131 -2.202 0.570", "F 1.763 -2.176 0.217", "F 0.327 -3.516 1.509", "F -1.486 -2.121 0.972", "F -0.236 -2.447 -0.995", "O 2.450 0.716 1.232", "O -1.530 0.880 2.059", "O 0.307 -0.620 1.202", "H 0.749 1.810 -1.063", "H 1.088 0.146 -1.616", "H 1.023 1.481 -2.797", "H -1.513 -0.221 -3.165", "H -1.931 2.060 -2.536", "H 2.533 1.210 0.400", "H -2.193 1.013 1.361", "H 2.420 1.395 1.927", "H -2.021 0.501 2.806", "H -0.483 -0.047 1.560", "H -1.914 0.343 -0.862", "H 1.200 -0.089 1.206"]}, "run_times": ["search by a learned potential (OrbMol-v2) plus a model of solvation, 4 runs (11 to 22 atoms): 44 to 1,255 s each on 16 vCPUs (AMD EPYC, Intel Xeon).", "convergence of saddles, with the descents to their ends, by B3LYP-D4 in C-PCM water, in PySCF, 4 runs (22 atoms): 427 to 1,223 s each on 8 vCPUs (Intel Xeon).", "relaxation of the lowest candidates by B3LYP-D4 in C-PCM water, in PySCF, 5 runs (22 atoms): 74 to 372 s each on 8 vCPUs (AMD EPYC, Intel Xeon).", "vibrations by B3LYP-D4 in C-PCM water, in PySCF, 6 runs (22 atoms): 398 to 778 s each on 16 vCPUs (AMD EPYC, Intel Xeon).", "def2-TZVPD single points in PySCF, in four functionals in SMD water, and in ωB97M-V also in C-PCM and a vacuum, 14 runs (2 to 22 atoms): 11 to 734 s each on 4 vCPUs (AMD EPYC, Intel Xeon).", "relaxation of the lowest candidates by B3LYP-D4 in C-PCM water, in PySCF, 9 runs (2 to 11 atoms): 12 to 117 s each on 4 vCPUs (AMD EPYC, Intel Xeon).", "vibrations by B3LYP-D4 in C-PCM water, in PySCF, 6 runs (2 to 11 atoms): 7 to 185 s each on 4 vCPUs (AMD EPYC, Intel Xeon).", "search by a learned potential (OrbMol-v2) plus a model of solvation, 3 runs (2 to 8 atoms): 11 to 22 s each on 4 vCPUs (AMD EPYC, Intel Xeon)."]}